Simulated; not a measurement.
{"formula": "Mo", "space_group": "Im-3m", "property": "the elastic constants, and the bulk, shear and Young's moduli", "method": {"name": "small strains, starting from the crystal as relaxed in vdW-DF3-opt2", "program": "VASP 6.6.1", "run_in": "vdW-DF3-opt2", "as_run": ["VASP strained the relaxed crystal, in vdW-DF3-opt2."], "in_general": "The cell is strained slightly along each independent direction, its atoms are relaxed, and the elastic constants are read from the stresses, in the ground state's own method and magnetic order. The moduli are Hill's means for a dense polycrystal at 0 K. They say how a perfect crystal gives at first, and nothing of when it yields or breaks. Our DFT code, VASP or ABINIT gives the forces and stresses, and our own scripts fit the constants to them. Outside our DFT code they also relax the atoms, and they correct VASP's stress for its cutoff."}, "notes": ["VASP strained the relaxed crystal, in vdW-DF3-opt2."], "structure": {"cell": {"a": 3.145}, "sites": [["Mo", "2a", 0, 0, 0]], "relaxed_in": "vdW-DF3-opt2", "starting_structure": "a measured one from the Crystallography Open Database"}, "values": {"bulk_modulus_in_GPa": 273, "shear_modulus_in_GPa": 122, "Young's_modulus_in_GPa": 319}, "notes_on_the_results": {"notes": ["Elastic constants in GPa (atoms relaxed under strains of about 2%): C₁₁ = 481, C₁₂ = 169, C₄₄ = 104.", "A polycrystal, by Hill's mean: bulk modulus 273 GPa, shear modulus 122 GPa, Young's modulus 319 GPa, Poisson's ratio 0.31."]}, "run_times": {"this_calculation": ["The learned potential PET-OMat, finite-difference Hessian to precondition DFT's relaxation, 2 runs (1 atom): 1 s each on 4 vCPUs (Intel Xeon).", "VASP, vdW-DF3-opt2 relaxation in a fixed cell for the elastic constants, 2 runs (1 atom, 30×30×30 k-mesh, 1 step): 87 s to 1.8 min each on 16 vCPUs.", "Together these used 53 vCPU-minutes."]}}